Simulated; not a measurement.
{"formula": "CuCrSnS4", "space_group": "Imma", "property": "band gap", "method": {"name": "HSE06, without phonons or spin–orbit coupling, but for the values that name the coupling", "program": "dft", "known_error": "In our tests on 44 magnetic insulators of 3d metals, HSE06 missed the measured gap, mostly an edge of absorption, by 0.7 eV on average, and was usually too wide."}, "notes": ["Whether the gap is direct is judged in the zone of the magnetic cell, which is twice as large as the crystal's primitive cell and folds its bands.", "HSE06 can open a false gap in a magnetic chalcogenide, pnictide or intermetallic compound of V, Cr, Fe, Co or Ni that is really a metal, or make a real gap far too wide: in one of our tests three times the measured one.", "That is with the moments along c, and is only an estimate, since a magnet's band edges may be other states in the two methods.", "The remaining notes are on the crystal's structure and ground state.", "r²SCAN can choose the wrong magnetic order, or give one to a crystal that really has none."], "structure": {"cell": {"a": 7.147, "b": 7.283, "c": 10.155}, "sites": [["Cu", "4e", 0, 0.25, 0.6331], ["Cr", "4c", 0.25, 0.25, 0.25], ["Sn", "4a", 0, 0, 0], ["S", "8h", 0, 0.0213, 0.25], ["S", "8i", 0.2487, 0.25, 0.4891]], "relaxed_in": "r²SCAN", "starting_structure": "a calculated one from the Materials Project"}, "values": {"band_gap_eV": 1.27, "gap_type": "direct", "least_direct_gap_eV": 1.27, "band_gap_with_spin_orbit_eV": 1.27}, "measured": ["Measured on CuSnCrS4 (cubic, Fd-3m): band gap 0.9 eV."], "ground_state": {"method": "r²SCAN", "program": "dft", "energy_above_hull_meV_per_atom": 0, "band_gap_eV": 0.7, "band_gap_with_spin_orbit_eV": 0.7, "magnetic_order": "antiferromagnetic"}, "notes_on_the_results": {"notes": ["Spin–orbit coupling doesn't change the gap in r²SCAN on this structure, and so is taken not to change HSE06's."]}, "run_times": {"this_property": ["HSE06 single point with band energies (28 atoms, 18 k-points, bands at 6 k-points, spin-polarised): 51 s on 32 vCPUs (AMD EPYC)."]}}